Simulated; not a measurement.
{"formula": "Ti3CoC", "space_group": "Cmcm", "property": "relaxed structure and formation energy", "method": {"name": "r²SCAN", "program": "dft", "known_error": "On magnetic metals in our tests, it missed measured formation enthalpies by 0.08 eV per atom and volumes by 2% on average. Its competing phases and elements may have used any of our builds. Put on one zero, their energies agreed within 0.13 meV per atom in nine of ten, but about one magnetic run in fifty ended in another state."}, "notes": ["A learned potential took the relaxation's first steps, and DFT finished it. No distortion of lower symmetry was looked for, except any that an order of spins or orbitals brings, so the crystal may be unstable against one.", "The hull is built from a list of measured and predicted phases of these elements, in the same method. Most of those were relaxed by a learned potential and then loosely by DFT, which in a few left the potential's cell as it was.", "In our tests the cohesive energies of 22 transition metals missed by 0.4 eV per atom on average, and a compound carries its elements' errors in proportion.", "The states at the Fermi level are averaged over about 0.1 eV.", "A label such as Ti1 counts that element's sites, in the structure's order.", "Our list of phases has no other structure of this formula, so none was compared.", "r²SCAN puts the magnetic metals Cr, Fe and Co too low in energy beside many of their compounds, so one that has been made can seem unstable, most of all where that element is among its competing phases. In our tests, the formation energies of CoSb, Co₂P, Zr₂Co, HfCo₂, FeGe, FeSi and Cr₃Si lay about 0.1 to 0.2 eV per atom above measured ones, but those of Pt's alloys with Cr or Fe (CrPt₃, FePt, FePt₃ and Fe₃Pt) lay about as far below.", "r²SCAN can give a metal moments that are too large, or that the real one lacks, and can choose the wrong order."], "values": {"formation_energy_eV_per_atom": -0.529, "energy_above_hull_meV_per_atom": 86, "cohesive_energy_eV_per_atom": 5.81, "band_gap_eV": 0.0, "states_at_fermi_level_per_eV_per_atom": 0.62, "unenhanced_sommerfeld_coefficient_mJ_per_K2_per_mol_of_atoms": 1.46, "density_g_per_cm3": 5.45, "volume_Å3_per_atom": 13.08, "magnetic_order": "antiferromagnetic", "kind_of_order_is_decided_in_this_method": true, "net_moment_μB_per_formula_unit": 0.0, "dimensions_of_bonding": 3, "is_polar": false, "nearest_neighbours_Å": {"Ti–C": 2.11, "Ti–Co": 2.46}, "neighbours": {"Ti1": "2 C at 2.16 Å (144° apart), 2 Co at 2.46 Å and 10 Ti (4 at 2.99, 2 at 3.05 and 4 at 3.06 Å)", "Ti2": "2 C at 2.11 Å (92° apart), 3 Co (2 at 2.51 and 1 at 2.83 Å) and 10 Ti at 2.93 to 3.10 Å", "Co": "8 Ti (2 at 2.46, 4 at 2.51 and 2 at 2.83 Å)", "C": "6 Ti (4 at 2.11 and 2 at 2.16 Å) [CTi₆ octahedron]"}, "shortest_distances_of_other_pairs_Å": {"Co–Co": 3.05}, "lowest_mixture_of_other_formulas": [{"formula": "Ti3C2", "space_group": "Fddd", "share_of_atoms": 0.5, "formation_energy_eV_per_atom": -0.903, "structure_is_from": "Alexandria"}, {"formula": "TiCo", "space_group": "Pm-3m", "share_of_atoms": 0.4, "formation_energy_eV_per_atom": -0.408, "structure_is_from": "the Materials Project"}, {"formula": "Ti", "share_of_atoms": 0.1}], "energy_above_that_mixture_meV_per_atom": 86}, "structure": {"cell": {"a": 3.047, "b": 10.456, "c": 8.21}, "sites": [["Ti", "4c", 0, 0.0641, 0.25], ["Ti", "8f", 0, 0.3684, 0.061], ["Co", "4c", 0, 0.749, 0.25], ["C", "4a", 0, 0, 0]], "relaxed_in": "r²SCAN", "before_relaxation": {"source": "a calculated one from the Alexandria database", "space_group": "Cmcm", "cell": {"a": 3.05, "b": 10.472, "c": 8.234}, "sites": [["Ti", "4c", 0, 0.0653, 0.25], ["Ti", "8f", 0, 0.368, 0.0608], ["Co", "4c", 0, 0.7498, 0.25], ["C", "4a", 0, 0, 0]]}}, "notes_on_the_results": {"notes": ["The formation energy is relative to ω-Ti (lower in r²SCAN than its usual form), ferromagnetic fcc Co (lower in r²SCAN than its usual form) and graphite."]}, "run_times": {"relaxation_and_ground_state": ["The learned potential PET-OMat, first guess at the structure, which DFT may not use (10 atoms): 15 s on 4 vCPUs (AMD EPYC).", "r²SCAN single point, 2 runs (10 atoms): 15 s (80 k-points, spin-polarised) and 15 s (432 k-points, light settings) on 4 vCPUs (AMD EPYC).", "r²SCAN single point, 15 runs (spin-polarised): from 8 s (10 atoms, 480 k-points, light settings) to 82 s (40 atoms, 120 k-points, light settings) on 16 vCPUs (AMD EPYC), summing to 6.7 min.", "r²SCAN relaxation, 2 runs (spin-polarised, 5 steps): 18 s (10 atoms, 288 k-points) and 47 s (20 atoms, 324 k-points) on 16 vCPUs.", "r²SCAN single point with band energies (20 atoms, 324 k-points, bands at 156 k-points, spin-polarised): 51 s on 16 vCPUs (AMD EPYC).", "Together these used 2.4 vCPU-hours."]}}